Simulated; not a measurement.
{"formula": "CsSnSe3", "space_group": "P-1", "property": "Bader charges", "method": {"name": "r²SCAN+rVV10, with Bader's analysis of the density", "program": "our DFT code", "known_error": "In our tests on over 100 crystals, our DFT code's and VASP's mean charges of an element differed by 0.01 e in the median, and by about 0.3 e at most, in perchlorates, where our DFT code's match a calculation with all the electrons."}, "notes": ["Sites are numbered by element in the order of the structure's list, and are given only where an element's atoms differ by 0.05 e or more.", "A Bader charge is not an oxidation state: in a salt it's usually smaller, and in an alloy it also counts how the atoms share the space.", "Our own script averages the atoms' charges, and gives any maximum of the density on a bond between two like atoms of a non-metal or metalloid to those atoms.", "The values leave out spin–orbit coupling.", "The remaining notes are on the crystal's structure and ground state.", "The gap in r²SCAN+rVV10 is typically 20 to 30% too narrow, by our tests."], "structure": {"cell": {"a": 7.13, "b": 7.112, "c": 8.08, "alpha": 93.55, "beta": 115.83, "gamma": 109.27}, "sites": [["Cs", "2i", 0.231, 0.1892, 0.3693], ["Sn", "2i", 0.2236, 0.5143, 0.9271], ["Se", "2i", 0.1851, 0.6228, 0.6148], ["Se", "2i", 0.228, 0.6986, 0.2115], ["Se", "2i", 0.3358, 0.2091, 0.9476]], "relaxed_in": "r²SCAN+rVV10", "starting_structure": "a calculated one from the Materials Project"}, "values": {"mean_charges_e": {"Cs": 0.81, "Sn": 1.32, "Se": -0.71}, "charges_of_unlike_sites_e": {"Se1": -0.46, "Se2": -0.84, "Se3": -0.83}, "mean_basin_volumes_Å3": {"Cs": 39.3, "Sn": 19.1, "Se": 36.8}}, "ground_state": {"method": "r²SCAN+rVV10", "program": "our DFT code", "energy_above_hull_meV_per_atom": 0, "magnetic_order": "none"}, "run_times": {"this_property": ["Our DFT code, r²SCAN+rVV10 single point with Bader charges (10 atoms, 144 k-points): 16 s on 16 vCPUs (AMD EPYC)."]}}